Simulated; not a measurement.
{"material": "Au(111) on Hf-ended SrHfO₃(101) (orthorhombic perovskite structure)", "family": "metal films on oxides and halides", "design": {"metal": "Au(111)", "substrate": "SrHfO3(101):Hf"}, "interface": "Au(111) on Hf-ended SrHfO₃(101) (orthorhombic perovskite structure)", "metal_structure": "fcc", "model": "A clean film on a clean face, at 0 K. It is strained to a common cell with at least six of its atoms to a layer, and never to a smaller one or a multiple of that, even where the two lattices match, so it usually meets the face at many different sites. The work of adhesion is the work to part them, or twice the metal's surface energy if that is less. The contact angle follows from it by the Young–Dupré equation.", "method": "r²SCAN+rVV10 with PAW at 450 eV, in the DFT code. The learned potential PET-MAD searched for the face's reconstruction and the film's placing, and DFT relaxed the lowest that it found, with the ceramic's lower half held and the film's outer layers rigid. There is no dipole correction. Each material's crystal and surface energy, and an insulator's band edges, were calculated once beforehand, and aren't among this design's timed runs.", "check_against_measurements": {"summary": "The work of adhesion was compared with published wetting, mostly read at second hand (Harding 1970, Ogino 1973, Li 1992, Gladkikh 2015, and others). Nearly all is of liquid drops, whose works were divided by 0.78, the median ratio of the liquids' measured tensions to the calculated surface energies. On 46 pairs, changes were 0.73 J/m² off, against 0.84 for predicting none, but changes of substrate alone were no better than predicting none, and Fe, Co and Ni on silica came out about 1 J/m² too low. So the least change is supported only for a change of metal. A single contact angle, fitted to all pairs, does better, at 0.60. Pairs that reacted in the laboratory were left out, though some are allowed here, such as Ti on MgO. The angle was not scored, and the height and the barrier are unchecked. Three pairs that were found later, on Y₂O₃ and BaTiO₃, were missed by 0.4 to 0.6 J/m², and leave those figures nearly as they are. Only 16 of the listed crystals were compared, so the rest are unchecked, as are films of Sb, Bi and compounds.", "properties": {"work of adhesion": {"bar": "missed, with an error in a change of 0.73 J/m² where at most 0.45 was allowed, and 73% of signs right where 80% were needed", "least_change_taken_as_resolved": "0.8 J/m²"}}, "failed": {"a work of adhesion's change between two substrates": "an error in a change of 0.68 J/m², against a bar of 0.45 and 0.60 for predicting no change"}}, "known_limit": "The work to part is the strained film's, while the metal's surface energy is the unstrained one. The contact angle, the cap on the work of adhesion and any interface energy therefore mix the two, and may be biased where the strain changes the film's area by over 5%, as it does in this cell. The size of that bias wasn't calculated.", "warnings": ["This face's ending names its highest atoms, or an ionic crystal's highest cation, which needn't make up its whole outer plane."], "work_of_adhesion_J_per_m2": 1.04, "work_to_part_J_per_m2": 1.04, "work_to_part_before_sides_relax_J_per_m2": 1.2, "work_to_part_by_PET_MAD_J_per_m2": 0.51, "contact_angle_degrees": 99, "metal_surface_energy_J_per_m2": 1.22, "ceramic_surface_energy_mean_of_both_faces_J_per_m2": 1.5, "first_layer_above_highest_ceramic_atom_angstrom": 2.31, "first_layer_to_nearest_ceramic_atom": {"Au–O": {"least_angstrom": 2.25, "mean_angstrom": 2.94}, "Au–Hf": {"least_angstrom": 2.9, "mean_angstrom": 3.17}, "Au–Sr": {"least_angstrom": 4.59, "mean_angstrom": 4.89}}, "in_the_top_angstrom_of_a_cell_of_the_bare_face": "8 O and 4 Hf", "area_angstrom2": 132.8, "film_principal_strains": [0.067, 0.0054], "angle_as_laid_between_film_shortest_in_plane_bond_and_face_shortest_repeat_degrees": 9.4, "k_mesh": [3, 2, 1], "electron_barrier_with_HSE06_edges_eV": 3.32, "ceramic_HSE06_gap_on_its_mesh_eV": 5.88, "barrier_range_over_the_middle_atoms_eV": 0.19, "barrier_definition": "The bulk's HSE06 conduction edge, lined up on the electrostatic potential at the slab's middle atoms, less the slab's r²SCAN+rVV10 Fermi level. The range is the span of those atoms' line-ups. That span is between single sites of a thin, relaxed slab, and isn't the mean's error. In 173 test designs the innermost atoms alone moved the mean by at most about 0.25 eV.", "bulk_HSE06_and_r2SCAN_edges_seconds_on_16_CPUs": 79, "crystals": ["SrHfO₃ is indexed in Pnma, with a = 5.781 Å, b = 8.139 Å, c = 5.754 Å, as DFT relaxed it. It started from the Materials Project's entry mp-3378, which PET-MAD relaxed first."], "structure_relaxed_by_PET_MAD": {"cell_angstrom": [[0.0, -8.139, 0.0], [16.313, 0.0, 0.0], [0.0, 0.0, 30.916]], "elements": ["O", "O", "O", "O", "O", "O", "O", "O", "Hf", "Hf", "Hf", "Hf", "Hf", "Hf", "Hf", "Hf", "O", "O", "O", "O", "O", "O", "O", "O", "Sr", "Sr", "Sr", "Sr", "O", "O", "O", "O", "O", "O", "O", "O", "Sr", "Sr", "Sr", "Sr", "O", "O", "O", "O", "O", "O", "O", "O", "Hf", "Hf", "Hf", "Hf", "Hf", "Hf", "Hf", "Hf", "O", "O", "O", "O", "O", "O", "O", "O", "Sr", "Sr", "Sr", "Sr", "O", "O", "O", "O", "O", "O", "O", "O", "Sr", "Sr", "Sr", "Sr", "O", "O", "O", "O", "O", "O", "O", "O", "Hf", "Hf", "Hf", "Hf", "Hf", "Hf", "Hf", "Hf", "O", "O", "O", "O", "O", "O", "O", "O", "Sr", "Sr", "Sr", "Sr", "O", "O", "O", "O", "O", "O", "O", "O", "Sr", "Sr", "Sr", "Sr", "Au", "Au", "Au", "Au", "Au", "Au", "Au", "Au", "Au", "Au", "Au", "Au", "Au", "Au", "Au", "Au", "Au", "Au", "Au", "Au", "Au", "Au", "Au", "Au", "Au", "Au", "Au", "Au", "Au", "Au", "Au", "Au", "Au", "Au", "Au", "Au", "Au", "Au", "Au", "Au", "Au", "Au", "Au", "Au", "Au", "Au", "Au", "Au", "Au", "Au", "Au", "Au", "Au", "Au", "Au", "Au", "Au", "Au", "Au", "Au", "Au", "Au", "Au", "Au", "Au", "Au", "Au", "Au"], "positions_angstrom": [[10.182, -2.015, 16.055], [2.053, -2.037, 15.689], [12.264, -4.066, 15.623], [4.122, -4.1, 15.629], [12.258, -8.032, 15.984], [4.122, -8.169, 15.831], [14.377, -6.084, 15.766], [6.251, -6.14, 16.0], [10.219, 0.013, 15.667], [2.069, -0.016, 15.668], [14.315, -8.127, 15.658], [6.161, -8.181, 15.656], [14.31, -4.049, 15.672], [6.157, -4.088, 15.658], [10.235, -4.052, 15.669], [2.075, -4.059, 15.68], [14.285, -2.015, 15.35], [6.162, -2.061, 15.3], [8.201, -0.035, 15.32], [0.026, -0.016, 15.328], [8.196, -4.046, 15.418], [0.034, -4.028, 15.406], [10.19, -6.09, 15.325], [2.038, -6.108, 15.41], [12.273, -6.065, 13.852], [4.044, -6.099, 13.826], [-0.007, -6.07, 13.819], [8.132, -6.094, 13.783], [10.366, -3.702, 13.69], [2.233, -3.864, 13.668], [10.516, -0.324, 13.715], [2.332, -0.201, 13.676], [13.988, -7.902, 13.686], [5.909, -7.828, 13.697], [14.142, -4.313, 13.67], [6.006, -4.449, 13.684], [8.265, -2.045, 13.723], [0.124, -2.045, 13.76], [12.394, -2.08, 13.663], [4.131, -2.059, 13.767], [14.57, -2.031, 11.978], [6.396, -2.042, 12.013], [8.206, -4.393, 11.827], [0.048, -4.42, 11.813], [8.21, -7.843, 11.885], [0.042, -7.803, 11.874], [10.592, -6.1, 11.897], [2.466, -6.105, 11.824], [14.327, -0.009, 11.631], [6.161, -0.018, 11.636], [10.247, -0.005, 11.639], [2.08, 0.003, 11.632], [10.232, -4.06, 11.633], [2.077, -4.071, 11.627], [14.342, -4.061, 11.626], [6.168, -4.065, 11.632], [9.912, -2.028, 11.38], [1.74, -2.032, 11.418], [12.28, -0.293, 11.359], [4.127, -0.301, 11.377], [12.282, -3.767, 11.426], [4.13, -3.772, 11.413], [14.072, -6.105, 11.302], [5.942, -6.113, 11.28], [16.295, -6.105, 9.743], [8.139, -6.105, 9.743], [12.169, -6.105, 9.701], [4.013, -6.105, 9.701], [14.565, -3.755, 9.592], [6.409, -3.755, 9.592], [14.565, -0.316, 9.592], [6.409, -0.316, 9.592], [10.022, -7.838, 9.585], [1.866, -7.838, 9.585], [10.022, -4.372, 9.586], [1.866, -4.372, 9.586], [12.403, -2.035, 9.549], [4.247, -2.035, 9.549], [8.297, -2.035, 9.475], [0.141, -2.035, 9.475], [10.555, -2.035, 7.832], [2.399, -2.035, 7.832], [12.292, -4.447, 7.738], [4.136, -4.447, 7.738], [12.293, -7.763, 7.739], [4.136, -7.763, 7.739], [14.728, -6.105, 7.79], [6.572, -6.105, 7.79], [10.256, -8.119, 7.498], [2.1, -8.119, 7.498], [10.256, -4.092, 7.498], [2.1, -4.092, 7.498], [14.327, -0.013, 7.513], [6.171, -0.013, 7.513], [14.327, -4.058, 7.513], [6.171, -4.058, 7.513], [13.905, -2.035, 7.35], [5.749, -2.035, 7.35], [8.219, -0.373, 7.348], [0.062, -0.373, 7.348], [8.219, -3.698, 7.348], [0.062, -3.698, 7.348], [9.945, -6.105, 7.154], [1.788, -6.105, 7.154], [12.31, -6.105, 5.717], [4.154, -6.105, 5.717], [16.077, -6.105, 5.688], [7.92, -6.105, 5.688], [10.437, -3.724, 5.5], [2.281, -3.724, 5.5], [10.438, -0.348, 5.5], [2.281, -0.348, 5.5], [14.201, -7.808, 5.519], [6.045, -7.808, 5.519], [14.201, -4.402, 5.519], [6.045, -4.402, 5.519], [8.526, -2.035, 5.574], [0.37, -2.035, 5.574], [12.217, -2.036, 5.59], [4.061, -2.036, 5.59], [9.194, -7.137, 18.426], [8.198, -12.313, 18.433], [7.181, -9.389, 18.401], [12.111, -7.668, 18.338], [11.038, -12.937, 18.475], [10.114, -10.027, 18.354], [14.979, -8.207, 18.52], [13.986, -5.286, 18.456], [13.088, -10.613, 18.463], [17.794, -8.565, 18.527], [16.853, -5.748, 18.455], [15.905, -11.072, 18.45], [20.658, -8.915, 18.403], [19.673, -6.111, 18.487], [18.748, -11.456, 18.53], [22.618, -6.456, 18.349], [21.656, -11.735, 18.487], [8.856, -8.866, 20.708], [7.875, -5.951, 20.731], [6.932, -11.176, 20.765], [11.698, -9.36, 20.678], [10.76, -6.517, 20.738], [9.8, -11.7, 20.74], [14.573, -9.861, 20.79], [13.583, -6.994, 20.735], [12.661, -12.255, 20.758], [17.446, -10.282, 20.791], [16.491, -7.404, 20.809], [15.54, -12.725, 20.772], [20.354, -10.658, 20.765], [19.412, -7.861, 20.774], [18.433, -5.01, 20.798], [22.293, -8.25, 20.704], [21.33, -5.432, 20.729], [8.503, -10.565, 23.049], [7.543, -7.692, 23.049], [6.584, -4.819, 23.049], [11.382, -11.044, 23.049], [10.422, -8.171, 23.049], [9.462, -5.298, 23.049], [14.26, -11.522, 23.049], [13.301, -8.65, 23.049], [12.341, -5.777, 23.049], [17.139, -12.001, 23.049], [16.18, -9.128, 23.049], [15.22, -6.256, 23.049], [20.018, -12.48, 23.049], [19.058, -9.607, 23.049], [18.099, -6.734, 23.049], [21.937, -10.086, 23.049], [20.977, -7.213, 23.049], [9.143, -7.054, 25.416], [8.183, -12.32, 25.416], [7.224, -9.448, 25.416], [12.021, -7.532, 25.416], [11.062, -12.799, 25.416], [10.102, -9.926, 25.416], [14.9, -8.011, 25.416], [13.94, -5.139, 25.416], [12.981, -10.405, 25.416], [17.779, -8.49, 25.416], [16.819, -5.617, 25.416], [15.86, -10.884, 25.416], [20.658, -8.969, 25.416], [19.698, -6.096, 25.416], [18.738, -11.363, 25.416], [22.577, -6.575, 25.416], [21.617, -11.842, 25.416]]}, "structure_relaxed_by_DFT": {"cell_angstrom": [[0.0, -8.139, 0.0], [16.313, 0.0, 0.0], [0.0, 0.0, 30.916]], "elements": ["O", "O", "O", "O", "O", "O", "O", "O", "Hf", "Hf", "Hf", "Hf", "Hf", "Hf", "Hf", "Hf", "O", "O", "O", "O", "O", "O", "O", "O", "Sr", "Sr", "Sr", "Sr", "O", "O", "O", "O", "O", "O", "O", "O", "Sr", "Sr", "Sr", "Sr", "O", "O", "O", "O", "O", "O", "O", "O", "Hf", "Hf", "Hf", "Hf", "Hf", "Hf", "Hf", "Hf", "O", "O", "O", "O", "O", "O", "O", "O", "Sr", "Sr", "Sr", "Sr", "O", "O", "O", "O", "O", "O", "O", "O", "Sr", "Sr", "Sr", "Sr", "O", "O", "O", "O", "O", "O", "O", "O", "Hf", "Hf", "Hf", "Hf", "Hf", "Hf", "Hf", "Hf", "O", "O", "O", "O", "O", "O", "O", "O", "Sr", "Sr", "Sr", "Sr", "O", "O", "O", "O", "O", "O", "O", "O", "Sr", "Sr", "Sr", "Sr", "Au", "Au", "Au", "Au", "Au", "Au", "Au", "Au", "Au", "Au", "Au", "Au", "Au", "Au", "Au", "Au", "Au", "Au", "Au", "Au", "Au", "Au", "Au", "Au", "Au", "Au", "Au", "Au", "Au", "Au", "Au", "Au", "Au", "Au", "Au", "Au", "Au", "Au", "Au", "Au", "Au", "Au", "Au", "Au", "Au", "Au", "Au", "Au", "Au", "Au", "Au", "Au", "Au", "Au", "Au", "Au", "Au", "Au", "Au", "Au", "Au", "Au", "Au", "Au", "Au", "Au", "Au", "Au"], "positions_angstrom": [[10.191, -2.014, 16.018], [2.022, -2.043, 15.822], [12.282, -4.066, 15.64], [4.138, -4.095, 15.626], [12.275, -8.045, 15.945], [4.14, -8.209, 15.901], [14.385, -6.072, 15.909], [6.26, -6.143, 15.978], [10.234, 0.017, 15.617], [2.075, -0.023, 15.629], [14.341, -8.128, 15.621], [6.185, -8.185, 15.606], [14.332, -4.036, 15.624], [6.169, -4.071, 15.618], [10.253, -4.056, 15.628], [2.089, -4.059, 15.636], [14.304, -2.007, 15.311], [6.188, -2.06, 15.243], [8.211, -0.032, 15.283], [0.043, 0.001, 15.281], [8.211, -4.052, 15.415], [0.047, -4.048, 15.355], [10.206, -6.092, 15.283], [2.076, -6.115, 15.36], [12.264, -6.057, 13.79], [4.066, -6.075, 13.775], [0.015, -6.073, 13.762], [8.14, -6.089, 13.752], [10.385, -3.689, 13.669], [2.248, -3.791, 13.652], [10.531, -0.347, 13.688], [2.366, -0.275, 13.671], [14.008, -7.842, 13.684], [5.875, -7.812, 13.683], [14.146, -4.364, 13.662], [6.023, -4.468, 13.669], [8.297, -2.046, 13.683], [0.155, -2.043, 13.717], [12.397, -2.072, 13.628], [4.18, -2.066, 13.683], [14.558, -2.033, 11.995], [6.377, -2.043, 12.02], [8.212, -4.368, 11.829], [0.054, -4.386, 11.821], [8.211, -7.866, 11.891], [0.051, -7.839, 11.88], [10.564, -6.102, 11.896], [2.419, -6.105, 11.86], [14.335, -0.012, 11.612], [6.17, -0.018, 11.613], [10.25, -0.005, 11.613], [2.088, -0.002, 11.608], [10.237, -4.059, 11.605], [2.08, -4.064, 11.602], [14.349, -4.059, 11.606], [6.182, -4.064, 11.608], [9.932, -2.03, 11.368], [1.768, -2.032, 11.391], [12.288, -0.283, 11.374], [4.131, -0.284, 11.375], [12.289, -3.787, 11.434], [4.135, -3.794, 11.429], [14.091, -6.106, 11.311], [5.952, -6.113, 11.288], [16.295, -6.105, 9.743], [8.139, -6.105, 9.743], [12.169, -6.105, 9.701], [4.013, -6.105, 9.701], [14.565, -3.755, 9.592], [6.409, -3.755, 9.592], [14.565, -0.316, 9.592], [6.409, -0.316, 9.592], [10.022, -7.838, 9.585], [1.866, -7.838, 9.585], [10.022, -4.372, 9.586], [1.866, -4.372, 9.586], [12.403, -2.035, 9.549], [4.247, -2.035, 9.549], [8.297, -2.035, 9.475], [0.141, -2.035, 9.475], [10.555, -2.035, 7.832], [2.399, -2.035, 7.832], [12.292, -4.447, 7.738], [4.136, -4.447, 7.738], [12.293, -7.763, 7.739], [4.136, -7.763, 7.739], [14.728, -6.105, 7.79], [6.572, -6.105, 7.79], [10.256, -8.119, 7.498], [2.1, -8.119, 7.498], [10.256, -4.092, 7.498], [2.1, -4.092, 7.498], [14.327, -0.013, 7.513], [6.171, -0.013, 7.513], [14.327, -4.058, 7.513], [6.171, -4.058, 7.513], [13.905, -2.035, 7.35], [5.749, -2.035, 7.35], [8.219, -0.373, 7.348], [0.062, -0.373, 7.348], [8.219, -3.698, 7.348], [0.062, -3.698, 7.348], [9.945, -6.105, 7.154], [1.788, -6.105, 7.154], [12.31, -6.105, 5.717], [4.154, -6.105, 5.717], [16.077, -6.105, 5.688], [7.92, -6.105, 5.688], [10.437, -3.724, 5.5], [2.281, -3.724, 5.5], [10.438, -0.348, 5.5], [2.281, -0.348, 5.5], [14.201, -7.808, 5.519], [6.045, -7.808, 5.519], [14.201, -4.402, 5.519], [6.045, -4.402, 5.519], [8.526, -2.035, 5.574], [0.37, -2.035, 5.574], [12.217, -2.036, 5.59], [4.061, -2.036, 5.59], [9.174, -7.214, 18.336], [8.189, -12.295, 18.286], [7.191, -9.452, 18.296], [12.092, -7.711, 18.252], [11.019, -13.055, 18.381], [10.127, -10.114, 18.271], [14.986, -8.341, 18.444], [14.055, -5.45, 18.296], [13.112, -10.73, 18.319], [17.786, -8.528, 18.458], [16.943, -5.726, 18.297], [15.915, -11.111, 18.293], [20.659, -8.806, 18.243], [19.738, -5.958, 18.318], [18.764, -11.365, 18.441], [22.673, -6.418, 18.248], [21.646, -11.696, 18.4], [8.848, -8.894, 20.581], [7.9, -5.946, 20.582], [6.947, -11.195, 20.622], [11.711, -9.42, 20.523], [10.77, -6.581, 20.601], [9.82, -11.731, 20.586], [14.553, -9.924, 20.645], [13.602, -7.03, 20.579], [12.68, -12.33, 20.57], [17.421, -10.268, 20.638], [16.489, -7.37, 20.639], [15.542, -12.742, 20.582], [20.362, -10.556, 20.599], [19.432, -7.78, 20.589], [18.435, -4.981, 20.635], [22.301, -8.224, 20.531], [21.34, -5.412, 20.582], [8.502, -10.553, 22.838], [7.542, -7.68, 22.838], [6.582, -4.807, 22.838], [11.38, -11.032, 22.838], [10.421, -8.159, 22.838], [9.461, -5.286, 22.838], [14.259, -11.51, 22.838], [13.299, -8.638, 22.838], [12.34, -5.765, 22.838], [17.138, -11.989, 22.838], [16.178, -9.116, 22.838], [15.218, -6.244, 22.838], [20.016, -12.468, 22.838], [19.057, -9.595, 22.838], [18.097, -6.722, 22.838], [21.936, -10.074, 22.838], [20.976, -7.201, 22.838], [9.141, -7.042, 25.205], [8.182, -12.308, 25.205], [7.222, -9.436, 25.205], [12.02, -7.52, 25.205], [11.06, -12.787, 25.205], [10.101, -9.914, 25.205], [14.899, -7.999, 25.205], [13.939, -5.127, 25.205], [12.98, -10.393, 25.205], [17.777, -8.478, 25.205], [16.818, -5.605, 25.205], [15.858, -10.872, 25.205], [20.656, -8.957, 25.205], [19.696, -6.084, 25.205], [18.737, -11.351, 25.205], [22.575, -6.563, 25.205], [21.616, -11.83, 25.205]]}, "run_times": ["search of a film's placings with PET-MAD (188 atoms): 157 s on 16 vCPUs (AMD EPYC).", "r²SCAN+rVV10 relaxation of a slab, 5 runs (68 to 188 atoms): 69 to 1,161 s each on 16 vCPUs (AMD EPYC).", "r²SCAN+rVV10 levels of a slab (188 atoms): 263 s on 16 vCPUs (AMD EPYC)."]}